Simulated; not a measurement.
{"formula": "Ba3Sb2O", "space_group": "Pbam", "property": "pair of antisites", "of": {"defect": "Ba and Sb on each other's sites", "charge": 0}, "method": {"name": "r²SCAN+rVV10 supercell, relaxed in a fixed cell", "program": "dft", "known_error": "It wasn't checked against measurement; in our tests larger cells changed it by up to 0.52 eV, and may change it by more where the two atoms aren't neighbours or leave their sites."}, "notes": ["Two nearby atoms of unlike elements, from among Ba and Sb, were exchanged in a supercell of 72 atoms that repeats every 12.4 Å, and all atoms were relaxed in the fixed cell.", "Only the neutral defect was calculated, though in a crystal with a gap a charged one may cost less.", "An element's sites are numbered in the order in which the structure lists them.", "The values leave out spin–orbit coupling.", "The remaining notes are on the crystal's structure and ground state.", "Without spin–orbit coupling, a narrow gap in r²SCAN+rVV10 of a compound of Sb, Te, Hg or Tl can be too wide as well as too narrow."], "values": {"energy_to_exchange_two_nearby_atoms_eV": 4.07}, "structure": {"cell": {"a": 12.45, "b": 12.689, "c": 5.087}, "sites": [["Ba", "4g", 0.0289, 0.1734, 0], ["Ba", "4g", 0.1812, 0.5157, 0], ["Ba", "4h", 0.2445, 0.7391, 0.5], ["Sb", "4h", 0.0121, 0.3879, 0.5], ["Sb", "4h", 0.1121, 0.9785, 0.5], ["O", "4g", 0.2299, 0.1942, 0]], "relaxed_in": "r²SCAN+rVV10", "starting_structure": "a measured one from the Crystallography Open Database"}, "ground_state": {"method": "r²SCAN+rVV10", "program": "dft", "energy_above_hull_meV_per_atom": 0, "magnetic_order": "none"}, "notes_on_the_results": {"notes": ["The cheapest pair that stays exchanged is Ba3–Sb2 (3.46 Å), whose exchange takes 4.07 eV.", "The mean distance to the atoms that were nearest to each site goes from 2.63 to 2.75 Å with Sb on Ba3's site (2 O, which end at 2.05 to 3.45 Å) and from 2.84 to 3.34 Å with Ba on Sb2's site (1 Sb). Those atoms are each site's nearest before the swap, and needn't be so afterwards. The distances that shorten by 0.4 Å or more, to under 3.6 Å, are 2 Ba–O from 4.01 to 2.49 Å, 1 Ba–Sb from 3.89 to 3.42 Å, 1 O–Sb from 2.63 to 2.05 Å, 1 Sb–Sb from 3.58 to 2.90 Å, 1 Ba–O from 4.12 to 2.94 Å, 1 Ba–O from 4.08 to 3.50 Å and 1 more, which may include new bonds. In all, 2 Ba, 1 Sb and 3 O move by 0.6 to 1.6 Å.", "The crystal's gap in r²SCAN+rVV10 is 0.66 eV, and the swap leaves 2.0 electrons in levels about 0.1 eV under the conduction band. In so small a cell, the swap's energy can lie 0.5 eV from a lone one's.", "A learned potential (PET-OMat) gave DFT its first guesses. It also pushed the atoms around this pair to look for other minima, and the lowest that it reached in that way led DFT to the form that counts. Also relaxed: Ba1–Sb2 (3.64 Å), 0.30 eV higher; Ba3–Sb2 (3.46 Å) from its first guess, 0.30 eV higher; Ba2–Sb2 (3.65 Å), 0.77 eV higher; Ba1–Sb2 (3.70 Å), 1.03 eV higher; Ba3–Sb2 (3.76 Å), 1.66 eV higher; Ba2–Sb1 (3.71 Å), 1.68 eV higher; Ba2–Sb1 (7.05 Å), 1.93 eV higher. Ba2–Sb1 (3.68 Å) and Ba2–Sb1 (6.58 Å) don't count, since on relaxing one of the two atoms goes back to its own site, or to another site of its element, or a like atom takes the site that it left. But the exchange of Ba2–Sb1 (6.58 Å) then leaves another defect, with an atom of Sb 1.7 Å from the nearest Sb site. That takes only about 3.5 eV, on the relaxation's k-points and with no further check, so the crystal may disorder more easily than its swap suggests. Further pairs were relaxed only with that potential, which puts Ba1–Sb1 (3.73 Å) and Ba3–Sb1 (3.57 Å) higher, though it can misrank them."]}, "run_times": {"this_property": ["The learned potential PET-OMat, relaxations of a supercell with an antisite pair, 2 runs (72 atoms): 59 s (9 defect positions) and 90 s (2 defect positions) on 16 vCPUs (AMD EPYC).", "r²SCAN+rVV10 relaxation in a fixed cell, 14 runs (72 atoms, 4 k-points): from 65 s (7 steps) to 3.0 min (20 steps) on 16 vCPUs (AMD EPYC), summing to 27 min.", "r²SCAN+rVV10 single point, 25 runs: from 17 s (24 atoms, 81 k-points) to 2.8 min (72 atoms, 3×3×3 k-mesh) on 16 vCPUs (AMD EPYC), summing to 32 min.", "r²SCAN+rVV10 single point (24 atoms, 12 k-points): 26 s on 4 vCPUs (AMD EPYC).", "Together these used 17 vCPU-hours.", "Its runs, timed or not, include those on the perfect crystal."]}}